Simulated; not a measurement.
{"formula": "CaPt2Zn2", "space_group": "I4/mmm", "property": "optical response and colour of a metal", "method": {"name": "r²SCAN", "program": "dft", "known_error": "In our tests on 21 metals, its reflectance near 633 nm missed the measured one by 4 percentage points in the median, but by 19 to 28 in copper, TiN and AuAl₂, and in an earlier test by 38 in VN."}, "notes": ["The spectrum is that of independent particles, without local fields or spin–orbit coupling. The free electrons' damping isn't calculated, but taken as 0.1 eV. The transitions between bands are smeared by 0.1 eV, and their lifetimes, which would smooth peaks and dips, are left out.", "A reflectance is a flat surface's at normal incidence, and the colour is that of its mirror reflection in daylight. They and ε are means over polarisations. The film is free-standing and has that mean ε, and the sunlight is AM1.5G. The sphere is far smaller than the wavelength, and a value for a range is a mean over photon energy.", "The lowest plasmon is taken as the first energy at which ε₁ rises through zero with an ε₂ under 2, or under 5 if that zero is sharp. The strongest peak of energy loss can lie far higher. Over 8 eV ε₁ often grazes zero, so the plasmon can be many eV wide, and another zero could have counted. Its energy hasn't been tested against measurement."], "structure": {"cell": {"a": 4.109, "c": 21.734}, "sites": [["Ca", "4e", 0, 0, 0.1306], ["Pt", "4d", 0, 0.5, 0.25], ["Pt", "4e", 0, 0, 0.4316], ["Zn", "4c", 0, 0.5, 0], ["Zn", "4e", 0, 0, 0.3182]], "relaxed_in": "r²SCAN", "starting_structure": "a calculated one from the Alexandria database"}, "values": {"unscreened_plasma_energy_of_free_electrons_eV": 4.7, "least_unscreened_plasma_energy_over_polarisations_eV": 2.61, "polarisation_of_plasmon_and_onset": "across c", "lowest_plasmon_eV": 11.0, "interband_onset_eV": null, "reflectance_percent": {"450 nm": 59, "550 nm": 63, "633 nm": 64, "650 nm": 64}, "permittivity_at_633_nm": {"ε1": -10, "ε2": 17}, "interband_ε2": {"0.5 eV": 55, "0.75 eV": 36, "1 eV": 35, "1.25 eV": 33, "1.5 eV": 28, "2 eV": 16, "3 eV": 7.2, "5 eV": 4.8}, "plasmonic_quality_−ε1/ε2_at_633_nm": 0.58, "colour_CIELAB": {"L*": 83, "a*": 0, "b*": 4, "C*": 4}, "sunlight_absorbed_by_an_opaque_piece_percent": 34, "daylight_through_a_10_nm_film_percent": 28, "width_of_hyperbolic_range_eV": 0.0, "absorption_of_a_small_sphere_in_water_um2_per_um3": {"400 to 700 nm": 23, "700 to 1350 nm": 5.0}, "mean_interband_ε2_from_800_to_2500_nm": 35}, "ground_state": {"method": "r²SCAN", "program": "dft", "energy_above_hull_meV_per_atom": 38, "magnetic_order": "none"}, "notes_on_the_results": {"notes": ["The free electrons' plasma energy is 4.70 eV (5.5 across c and 2.6 along c). The plasmon is given for light polarised across c, where the crystal conducts best. That polarisation's ε₁ first rises through zero at 5.99 eV, but with an ε₂ of 3.9 that is too damped to count as a plasmon. With such a loss a zero counts only if its width is under a fifth of its energy, and this one's width is more than that energy. The lowest zero that is sharp, or has little loss, is the plasmon at 11.00 eV.", "For light polarised across c, the ε₂ of the transitions between bands is already over 1 at 0.3 eV, the lowest energy that is looked at, so no onset is given. A clear window, in which it stays under 1 just above the plasmon, is looked for only where the plasmon lies under 5 eV.", "At 633 nm, by axis, ε is −5.7 + 17i across c and −19 + 18i along c. Depending on the polarisation, it reflects 58% across c and 75% along c, a contrast of 17 points.", "The absorption of a small sphere of it in water has no strong, clear peak between 0.5 and 5 eV, but rises to 81 μm² per μm³ by 5 eV. The sphere's plasmon needs ε₁ near −3.5 and a small ε₂.", "From 0.31 eV to 1.14 eV, ε₁ is negative for one polarisation and positive for another, and that is the widest of several such stretches. But to count as hyperbolic it has to be larger in size than ε₂ in both, and no such range is 0.05 eV wide. Within that stretch it comes nearest at 0.88 eV, where ε is −38 + 26i across c and 38 + 47i along c."]}, "run_times": {"this_property": ["r²SCAN single point with independent-particle optics (10 atoms, 324 k-points, 162-point k-mesh for the optics, 156 bands, k·p interpolation between the k-points): 1.8 min on 4 vCPUs (AMD EPYC)."]}}